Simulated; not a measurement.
{"formula": "EuF2", "space_group": "Fm-3m", "property": "the optical frequencies, with the atoms that move in each", "method": {"name": "lattice dynamics at Γ, starting from the crystal as relaxed in PBE0", "program": "our DFT code", "run_in": "PBE0", "as_run": ["Our DFT code calculated the vibrations at Γ by perturbation theory in PBE0, for the relaxed crystal, in its magnetic order and averaged over that order's domains. The force constants come from a coarser k-mesh than usual, on which soft polar vibrations come out too soft."], "in_general": "The harmonic frequencies at the zone centre of the primitive cell are calculated in the ground state's own method and magnetic order, for a metal or an insulator. They leave out the longitudinal shift, anharmonicity and the rest of the zone, so they can't show that a crystal is stable. Against 15 or more crystals' measurements, r²SCAN's and HSE06's highest frequency was typically 2 or 3% off, more if soft. Our DFT code gives the force constants, or VASP the forces on displaced atoms, from which our own scripts take them. The scripts impose the crystal's symmetry and the acoustic sum rule, and find the modes."}, "notes": ["Our DFT code calculated the vibrations at Γ by perturbation theory in PBE0, for the relaxed crystal, in its magnetic order and averaged over that order's domains. The force constants come from a coarser k-mesh than usual, on which soft polar vibrations come out too soft."], "structure": {"cell": {"a": 5.856}, "sites": [["Eu", "4a", 0, 0, 0], ["F", "8c", 0.25, 0.25, 0.25]], "relaxed_in": "PBE0", "starting_structure": "a measured one from the Crystallography Open Database"}, "values": {"lowest_optical_vibration_at_Γ_in_cm⁻¹": 179, "highest_vibration_at_Γ_without_the_longitudinal_shift_in_cm⁻¹": 277}, "notes_on_the_results": {"notes": ["Optical vibrations at Γ in cm⁻¹, each with the element that has the largest share of its kinetic energy: 179 (×3, 80% F), 277 (×3, 100% F). In a polar crystal these are the transverse frequencies.", "Each element's frequency in cm⁻¹, if one of its atoms moved in every primitive cell, all in step, with the other atoms held, as a root mean square over sites and directions: Eu 80 and F 226. The root mean square of all the frequencies at Γ, with the three acoustic ones as zero, is 190 cm⁻¹."]}, "run_times": {"this_calculation": ["Our DFT code, PBE0 DFPT Γ-point phonons with their ground state (6 atoms, 108 k-points, spin-polarised): 6.6 min on 32 vCPUs (Intel Xeon)."]}}